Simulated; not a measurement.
{"formula": "AgBiO2", "space_group": "P6_3/mmc", "property": "band gap under pressure", "method": {"name": "r²SCAN, from cells of slightly less and more volume with the shape and atoms relaxed, at 0 K", "program": "dft", "known_error": "In our tests of r²SCAN on nine mostly stiff crystals without moments, the gap's dE/d ln V was on average 1.0 eV from the measured one and its dE/dP 7 meV per GPa, though a soft crystal's error per GPa can be many times that."}, "notes": ["The slopes leave out spin–orbit coupling, which can change them.", "The remaining notes are on the crystal's structure and ground state.", "r²SCAN puts Cu's and Ag's filled d levels too high, so such a compound's gap is typically 0.8 to 1.5 eV too narrow, and can close.", "With spin–orbit coupling a gap in r²SCAN is usually too narrow, so it needn't be nearer the real one than the gap without."], "caution": "Some of these results are doubtful; see the notes after them.", "values": {"gap_slope_with_pressure_meV_per_GPa": -8.5, "gap_slope_with_log_volume_eV": 0.81, "least_direct_gap_slope_with_log_volume_eV": 0.24, "hydrostatic_bulk_modulus_GPa": 94.3}, "structure": {"cell": {"a": 3.652, "c": 12.726}, "sites": [["Ag", "2c", "1/3", "2/3", 0.25], ["Bi", "2a", 0, 0, 0], ["O", "4f", "1/3", "2/3", 0.0882]], "relaxed_in": "r²SCAN", "starting_structure": "a calculated one from the Alexandria database"}, "ground_state": {"method": "r²SCAN", "program": "dft", "energy_above_hull_meV_per_atom": 102, "band_gap_eV": 0.96, "band_gap_with_spin_orbit_eV": 0.6, "magnetic_order": "none"}, "notes_on_the_results": {"notes": ["With 2% less and more volume (steps of 0.02 in ln V), and the shape and atoms relaxed, the pressure changes by +1.96 and −1.82 GPa, which is a bulk modulus of 94.3 GPa. Each 1% of volume changes a by 0.46% and c by 0.07%.", "The r²SCAN gap changes by −17 meV when squeezed and by +16 meV when stretched, so dE/d ln V is 0.81 eV and dE/dP is −8.5 meV per GPa.", "The least direct gap changes by −7 meV when squeezed and by +3 meV when stretched, so its dE/d ln V is 0.24 eV and its dE/dP is −2.6 meV per GPa. The two sides differ, so that slope is rough.", "A slope of under 1 eV in the volume is within the method's error, so even its sign is unsure.", "The remaining notes are on the crystal's structure and ground state.", "Another structure of this formula, one from the Materials Project in space group P2_1/m, lies 89 meV per atom below the crystal."]}, "run_times": {"this_property": ["r²SCAN relaxation in a fixed cell, 5 runs (8 atoms, 300 k-points): from 12 s (1 step) to 19 s (3 steps) on 4 vCPUs (Intel Xeon), summing to 80 s.", "r²SCAN single point with band energies, 3 runs (8 atoms, bands at 41 k-points): from 11 s (72 k-points) to 13 s (243 k-points) on 4 vCPUs (Intel Xeon), summing to 37 s.", "Together these used 7.8 vCPU-minutes."]}}